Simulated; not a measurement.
{"formula": "CeIrAlH2", "space_group": "P6_3/mmc", "property": "plasma frequency and Fermi velocity", "method": {"name": "r²SCAN", "program": "The DFT code and BoltzTraP2 26.3.1", "known_error": "In our tests on 28 metals, its plasma frequencies missed the measured ones by 13% in the median and were mostly too high, most of all in the magnets Fe and FeSn, at 1.7 and 2.6 times the measured."}, "notes": ["BoltzTraP2 interpolated the bands from 858 irreducible k-points. The sums over the Fermi surface are at 300 K, without spin–orbit coupling, averaged over magnetic domains. The plasma frequency is Drude's, unscreened. All electrons are taken to have one mean free path λ, which isn't calculated. Correlations that make electrons heavier are left out.", "These are the figures of the magnetic order that is given, and can change much with that order.", "Where Ce's 4f states lie at the Fermi level, their correlation can make the real velocity and plasma frequency far lower.", "The remaining notes are on the crystal's structure and ground state.", "r²SCAN leaves the 4f electron of trivalent Ce at the Fermi level, which can make an insulator a metal. A partly filled 4f shell has several states in r²SCAN, and a calculation can end in one that is up to 0.1 eV per atom above the lowest.", "r²SCAN can give a metal moments that are too large, or that the real one lacks, and can choose the wrong order."], "caution": "The crystal's structure or ground state is in some doubt; see the notes after the results.", "structure": {"cell": {"a": 4.392, "c": 8.348}, "sites": [["Ce", "2a", 0, 0, 0], ["Ir", "2c", "1/3", "2/3", 0.25], ["Al", "2d", "1/3", "2/3", 0.75], ["H", "4f", "1/3", "2/3", 0.0484]], "relaxed_in": "r²SCAN", "starting_structure": "a calculated one from the Open Quantum Materials Database"}, "values": {"plasma_frequency_eV": 2.89, "rms_fermi_velocity_1e5_m_per_s": 3.3, "resistivity_times_mean_free_path_1e-16_ohm_m2": 20.8, "lowest_plasma_frequency_eV": 2.5, "highest_plasma_frequency_eV": 3.06, "resistivity_times_mean_free_path_along_best_axis_1e-16_ohm_m2": 18.8, "resistivity_times_mean_free_path_along_worst_axis_1e-16_ohm_m2": 26.6}, "ground_state": {"method": "r²SCAN", "program": "dft", "energy_above_hull_meV_per_atom": 76, "magnetic_order": "antiferromagnetic", "kind_of_order_is_decided_in_this_method": false}, "notes_on_the_results": {"notes": ["The plasma frequency is 3.06 eV in the ab plane and 2.50 along c, with a root mean square of 2.89. On their own k-mesh, these sums have 0.41 states per eV and atom at the Fermi level.", "The resistivity times λ is 18.8 × 10⁻¹⁶ Ω m² in the ab plane and 26.6 along c, with a harmonic mean of 20.8.", "The remaining notes are on the crystal's structure and ground state.", "The magnetic order is undecided, since the states that were compared may fill their orbitals differently."]}, "run_times": {"this_property": ["r²SCAN single point with band energies, 8 runs (20 atoms, 320 k-points, spin-polarised): from 53 s (bands at 60 k-points) to 1.9 min (bands at 340 k-points) on 16 vCPUs (AMD EPYC), summing to 12 min.", "BoltzTraP2, band interpolation and Boltzmann transport, 4 runs (20 atoms, 24 bands): from 4 s (60 irreducible k-points) to 11 s (858 irreducible k-points) on 4 vCPUs (AMD EPYC), summing to 29 s.", "Together these used 3.3 vCPU-hours."]}}